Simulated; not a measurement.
{"reaction": "SiMe3(NHMe) → SiHMe3 + HN=CH2", "what": "β-Hydride elimination from NHMe in trimethyl(methylamino)silane, in the gas", "ligands": {"Me": "methyl", "NHMe": "methylamido"}, "about": "Each species is calculated as one uncharged molecule in vacuum, in its lowest form found, whatever its form in a real solid, liquid or vapour. Molecules are chosen to fill series, and some have never been made.", "series": ["β-Hydride elimination from NHMe in MMe3(NHMe), in the gas", "β-Hydride elimination from X in SiMe3X, in the gas", "β-Hydride elimination from NHMe in Si(NHMe)Z3, in the gas"], "method": {"program": "The DFT code, in Gaussian basis sets, with all electrons and scalar relativity (X2C).", "structures": "Shapes, conformers and spins were searched with the learned potential OrbMol-v2. The lowest few of each spin were then relaxed in PBE0-D3(BJ), which also gave the harmonic vibrations. That used x2c-TZVPPall on C and H, and the energies' basis on other atoms.", "energies": "Single points on those structures, each with a search for lower electronic states, in x2c-TZVPPall (quadruple zeta from K on) with added diffuse functions, and with no counterpoise correction. Open shells are unrestricted, and so is a singlet where that lowers it. Each species has the spin that is lowest in ωB97M-V, which is the main method. ωB97M(2) is a double hybrid.", "CCSD(T)": "On restricted Hartree–Fock orbitals, in x2c-TZVPPall, plus MP2's change on going to x2c-QZVPPall with added diffuse functions. Hf to Hg instead have cc-pwCVTZ-PP and cc-pwCVQZ-PP, with core potentials. The valence is correlated, with any shells just under it, and the rest is frozen. It isn't extrapolated to a complete basis.", "thermal_terms": "An ideal gas at 1 bar, of rigid rotors with PBE0-D3(BJ)'s unscaled harmonic vibrations. The entropy of modes under about 100 cm⁻¹ is damped by Grimme's formula. Only one conformer counts, so entropies and free energies of floppy molecules are rough. All the methods share these terms, and the spin–orbit shift.", "charges_and_bond_orders": "Intrinsic charges and spin populations come from the DFT code's own form of intrinsic atomic orbitals, and bond orders are Wiberg–Mayer indices in similar orbitals.", "spin_orbit_coupling": "Only degenerate radicals' first-order lowering is counted, from their PBE0 orbitals, or for a free atom from the DFT code's built-in PBE atom."}, "check_against_measurements": "This kind of step is unchecked, as the check had no such case. On 16 measured enthalpies of reductive elimination (of H2, CH4, SiH4 or a halogen, mostly from groups 13 and 14), ωB97M-V is off by a mean of 11 kJ/mol (3.7%), and passes the marks that were set beforehand.", "check_of_the_search": "Of 139 random reactions that were searched again, with 2.5 times the effort and other random starts, 0 of 263 species and 2 of 32 saddles came out over 4 kJ/mol lower. The largest fall in a barrier was 41 kJ/mol (13%). The reaction enthalpies moved by a mean of 0.1 kJ/mol (0.04%). That leaves out 1 whose repeat hadn't ended.", "products_less_reactants": {"enthalpy_at_298_K_kJ_per_mol": {"ωB97M-V": 164.3, "PBE0-D3(BJ)": 173.2, "r²SCAN-D4": 167.7, "ωB97M(2)": 162.7, "CCSD(T)": 158.5}, "agreement": "The 5 values agree on its sign. They span 15 kJ/mol, or 9% of ωB97M-V's.", "its_parts_kJ_per_mol": {"ωB97M-V electronic energy": 179.3, "spin–orbit shift": 0.0, "PBE0-D3(BJ) zero-point energy": -16.3, "heating to 298 K": 1.4}, "PBE0-D3(BJ)_entropy_at_298_K_J_per_mol_K": 144, "ωB97M-V_Gibbs_energy_at_1_bar_kJ_per_mol": {"298 K": 121, "500 K": 91, "700 K": 61}, "D3(BJ)_dispersion's_part_of_PBE0's_value_kJ_per_mol": 10.9}, "barrier": {"path": "One step, in the reactant's spin, in which a hydrogen moves from the ligand's β carbon to the centre, through a four-membered ring. No other mechanism was searched, and one may be faster.", "search": "It's the lowest found in 16 tries with the learned potential OrbMol-v2, refined in PBE0-D3(BJ). It was followed downhill to both sides in PBE0-D3(BJ) too.", "check_against_measurements": "This reaction counts as unchecked, as the check had too few cases like it. A check on 9 measured activation energies (of β-hydride elimination from alkyls of B, Al and Ga, and of the decay of SiH4, Si2H6 and GeH4) missed its marks, as only 5 gave a saddle in PBE0. With ωB97M-V added for such saddles, 9 of the same cases give one, and ωB97M-V is off by a mean of 10 kJ/mol (6.3%), and most on Si2H6, whose saddle lies under its products. Its changes between like molecules are 83% off, and too few are clear for a verdict.", "from_the_separate_reactants_to_the_saddle_without_tunnelling": {"enthalpy_at_298_K_kJ_per_mol": {"ωB97M-V": 336.8, "PBE0-D3(BJ)": 328.0, "r²SCAN-D4": 320.6, "ωB97M(2)": 341.4, "CCSD(T)": 340.7}, "agreement": "The 5 values agree on its sign. They span 21 kJ/mol, or 6% of ωB97M-V's.", "its_parts_kJ_per_mol": {"ωB97M-V electronic energy": 350.7, "spin–orbit shift": 0.0, "PBE0-D3(BJ) zero-point energy": -10.9, "heating to 298 K": -3.0}, "PBE0-D3(BJ)_entropy_at_298_K_J_per_mol_K": -23, "ωB97M-V_Gibbs_energy_at_1_bar_kJ_per_mol": {"298 K": 344, "500 K": 348, "700 K": 351}, "D3(BJ)_dispersion's_part_of_PBE0's_value_kJ_per_mol": -1.9}, "saddle_in_PBE0-D3(BJ)": {"imaginary_wavenumber_cm⁻¹": 622, "breaking": [{"bond": "C–H", "length_Å": 1.43, "order": 0.39}, {"bond": "Si–N", "length_Å": 2.22, "order": 0.24}], "forming": [{"bond": "Si–H", "length_Å": 1.637, "order": 0.39}], "moving_hydrogen's_intrinsic_charge_e": -0.06, "centre's_intrinsic_charge_e": 1.25, "atoms_Å": "Si 0.000 0.000 0.000; C 1.182 -1.440 -0.148; H 2.078 -1.118 -0.683; H 1.463 -1.834 0.828; H 0.730 -2.249 -0.726; C -0.054 1.170 1.453; H 0.522 2.075 1.248; H 0.320 0.676 2.349; H -1.085 1.463 1.663; C 0.502 1.145 -1.442; H 0.539 0.615 -2.398; H -0.191 1.985 -1.547; H 1.498 1.565 -1.254; C -2.069 -0.947 0.270; N -1.242 -1.353 1.247; H -2.679 -0.065 0.480; H -2.577 -1.641 -0.409; H -1.383 -0.319 -0.817; H -0.942 -2.304 1.070"}}, "rates": {"method": "Transition-state theory for this one path, with no tunnelling or recrossing. It's capped where the step or its reverse would outrun the collisions of hard spheres 5 Å across. It's the forward rate alone, in the high-pressure limit, so a small molecule at a reactor's pressure can be far slower, and a surface far faster. The rates aren't checked against measurements, and an error of 10 kJ/mol changes one 8-fold at 300 °C. The methods share their entropies, whose error can be tenfold too, and isn't in the spread.", "200 °C": {"log10_of_the_rate_per_s": {"ωB97M-V": -25.3, "PBE0-D3(BJ)": -24.3, "r²SCAN-D4": -23.5, "ωB97M(2)": -25.8, "CCSD(T)": -25.7}, "spread_across_methods_in_powers_of_ten": 2.3, "in_ωB97M-V": {"set_by": "the saddle", "ΔH_kJ_per_mol": 336, "log10_of_the_prefactor_of_exp(−ΔH/RT)_per_s": 11.7}}, "300 °C": {"log10_of_the_rate_per_s": {"ωB97M-V": -18.7, "PBE0-D3(BJ)": -17.9, "r²SCAN-D4": -17.2, "ωB97M(2)": -19.1, "CCSD(T)": -19.1}, "spread_across_methods_in_powers_of_ten": 1.9, "in_ωB97M-V": {"set_by": "the saddle", "ΔH_kJ_per_mol": 335, "log10_of_the_prefactor_of_exp(−ΔH/RT)_per_s": 11.8}}, "400 °C": {"log10_of_the_rate_per_s": {"ωB97M-V": -14.1, "PBE0-D3(BJ)": -13.4, "r²SCAN-D4": -12.8, "ωB97M(2)": -14.4, "CCSD(T)": -14.4}, "spread_across_methods_in_powers_of_ten": 1.6, "in_ωB97M-V": {"set_by": "the saddle", "ΔH_kJ_per_mol": 335, "log10_of_the_prefactor_of_exp(−ΔH/RT)_per_s": 11.9}}}, "species": [{"species": "SiMe3(NHMe)", "name": "trimethyl(methylamino)silane", "formula": "C4H13NSi", "spin": "singlet", "starts_relaxed": {"by the learned potential": 24, "by DFT, until clearly higher": 1}, "in_PBE0-D3(BJ)": {"bonds_to_the_centre": [{"ligand": "Me", "count": 3, "distances_Å": {"Si–C": 1.878}, "bond_order": 0.84, "relaxed_force_constant_N_per_m": 276, "ligand's_intrinsic_charge_e": -0.33}, {"ligand": "NHMe", "count": 1, "distances_Å": {"Si–N": 1.729}, "bond_order": 0.87, "relaxed_force_constant_N_per_m": 378, "ligand's_intrinsic_charge_e": -0.37}], "angles_degrees": {"C–Si–C": [108, 110, 111], "C–Si–N": [106, 109, 113]}, "centre's_charge_e": {"intrinsic": 1.3, "Bader": 2.94}, "dipole_moment_D": 0.54, "highest_filled_level_eV": -6.39, "orbital_gap_eV": 6.13, "zero_point_energy_kJ_per_mol": 433.0, "entropy_at_298_K_J_per_mol_K": 414, "strongest_harmonic_infrared_bands_[cm⁻¹,km/mol]": [[854, 184], [884, 162], [1153, 108], [1271, 99], [2991, 91]], "atoms_Å": "Si 0.000 0.000 0.000; C 1.259 -1.359 -0.306; H 2.250 -0.947 -0.511; H 1.343 -2.021 0.560; H 0.973 -1.971 -1.165; C 0.464 0.956 1.538; H 1.466 1.380 1.441; H 0.465 0.312 2.421; H -0.234 1.776 1.717; C -0.028 1.114 -1.503; H -0.334 0.572 -2.401; H -0.721 1.945 -1.360; H 0.966 1.526 -1.697; C -2.309 -1.430 -0.686; N -1.594 -0.612 0.269; H -3.390 -1.354 -0.540; H -2.040 -2.494 -0.652; H -2.104 -1.077 -1.699; H -1.853 -0.802 1.223"}}, {"species": "SiHMe3", "name": "trimethylsilane", "formula": "C3H10Si", "spin": "singlet", "starts_relaxed": {"by the learned potential": 16, "by DFT, until clearly higher": 1}, "in_PBE0-D3(BJ)": {"bonds_to_the_centre": [{"ligand": "H", "count": 1, "distances_Å": {"Si–H": 1.493}, "bond_order": 0.92, "relaxed_force_constant_N_per_m": 271, "ligand's_intrinsic_charge_e": -0.16}, {"ligand": "Me", "count": 3, "distances_Å": {"Si–C": 1.873}, "bond_order": 0.91, "relaxed_force_constant_N_per_m": 285, "ligand's_intrinsic_charge_e": -0.29}], "angles_degrees": {"C–Si–C": [110], "C–Si–H": [109]}, "centre's_charge_e": {"intrinsic": 1.03, "Bader": 2.81}, "dipole_moment_D": 0.59, "highest_filled_level_eV": -8.54, "orbital_gap_eV": 8.36, "zero_point_energy_kJ_per_mol": 311.5, "entropy_at_298_K_J_per_mol_K": 331, "strongest_harmonic_infrared_bands_[cm⁻¹,km/mol]": [[868, 61], [911, 317], [1273, 77], [2176, 158], [3130, 58]], "atoms_Å": "Si 0.000 0.000 0.000; H -1.474 -0.203 0.126; C 0.868 -1.176 1.171; H 0.572 -0.993 2.206; H 1.953 -1.056 1.107; H 0.632 -2.216 0.934; C 0.400 1.775 0.447; H 0.096 2.003 1.471; H -0.112 2.474 -0.218; H 1.474 1.962 0.366; C 0.504 -0.354 -1.769; H -0.006 0.313 -2.466; H 1.581 -0.216 -1.899; H 0.263 -1.381 -2.051"}}, {"species": "HN=CH2", "name": "methanimine", "formula": "CH3N", "smiles": "C=N", "spin": "singlet"}], "run_times": ["search over shapes, conformers and spins, with the learned potential OrbMol-v2, 3 runs (5 to 19 atoms): 16 to 39 s each on 4 vCPUs (AMD EPYC).", "PBE0-D3(BJ) relaxations and vibrations, in the DFT code (19 atoms): 71 s on 8 vCPUs (AMD EPYC).", "single points in four functionals, with PBE0's charges and bond orders, in the DFT code, 2 runs (19 atoms): 75 to 83 s each on 8 vCPUs (AMD EPYC).", "PBE0-D3(BJ) relaxations and vibrations, in the DFT code, 2 runs (5 to 14 atoms): 23 to 31 s each on 4 vCPUs (AMD EPYC).", "single points in four functionals, with PBE0's charges and bond orders, in the DFT code, 2 runs (5 to 14 atoms): 21 to 48 s each on 4 vCPUs (AMD EPYC).", "CCSD(T) in a triple-zeta basis, and MP2 in a quadruple-zeta one, in the DFT code, 3 runs (14 to 19 atoms): 14 to 160 s each on 16 vCPUs (AMD EPYC).", "CCSD(T) in a triple-zeta basis, and MP2 in a quadruple-zeta one, in the DFT code (5 atoms): 10 s on 4 vCPUs (AMD EPYC).", "search for the saddle point, with the learned potential OrbMol-v2 (19 atoms): 327 s on 4 vCPUs (AMD EPYC).", "PBE0-D3(BJ) saddle search and vibrations, in the DFT code (19 atoms): 199 s on 8 vCPUs (AMD EPYC)."]}